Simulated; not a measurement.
{"formula": "KLi2AsBr6", "space_group": "R-3", "property": "refractive index and optical absorption", "method": {"name": "r²SCAN+rVV10 by independent particles, moved to HSE06's gap, without excitons, local fields, phonons or spin–orbit coupling", "program": "dft", "known_error": "In our tests on 54 crystals with direct gaps over 1.2 eV, it missed the refractive index measured below the gap by 3% on average, while Abbe numbers were about a quarter too high, and absorption near the edge was often only half the measured."}, "notes": ["The onsets share the error of HSE06's gap. In our tests on 150 semiconductors to which it gave 1 to 4 eV, HSE06 missed the measured gap by 0.3 eV on average, and was up to about 1 eV too narrow in ionic ones.", "Coordinates of k are in the reciprocal axes of the conventional cell.", "The remaining notes are on the crystal's structure and ground state.", "The gap of a halide in r²SCAN+rVV10 is typically 25 to 35% too narrow, by our tests."], "caution": "Some of these results are doubtful; see the notes after them.", "structure": {"cell": {"a": 6.704, "c": 22.971}, "sites": [["K", "3a", 0, 0, 0], ["Li", "6c", 0, 0, 0.1691], ["As", "3b", 0, 0, 0.5], ["Br", "18f", 0.0052, 0.3278, 0.4341]], "relaxed_in": "r²SCAN+rVV10", "starting_structure": "a calculated one from the Alexandria database"}, "values": {"refractive_index_at_long_wavelengths": 2.01, "electronic_permittivity": 4.06, "refractive_index_at_589_nm": 2.12, "refractive_index_at_589_nm_by_polarisation": {"across c": 2.14, "along c": 2.08}, "birefringence_at_long_wavelengths": 0.05, "birefringence_at_589_nm": 0.066, "abbe_number": 13, "onset_of_direct_absorption_at_1_per_μm_eV": 4.08, "onset_above_band_gap_eV": 0.1, "onset_of_direct_absorption_at_10_per_μm_eV": 4.08, "direct_absorption_at_589_nm_per_μm": 0, "efficiency_of_an_ideal_solar_cell_0.5_μm_thick_by_direct_absorption_percent": 0.0}, "ground_state": {"method": "r²SCAN+rVV10", "program": "dft", "energy_above_hull_meV_per_atom": 33, "magnetic_order": "none"}, "notes_on_the_results": {"notes": ["Every transition is moved up by 0.56 eV, which makes the least direct gap 4.08 eV, as in HSE06. The band gap in HSE06 is 3.98 eV, and without phonons nothing is absorbed between the two.", "The transition across r²SCAN+rVV10's least direct gap, at a point near k = (0.27, 0.02, 0.74), is allowed: its Kane energy 2|p|²/m is 1.42 eV, as a mean over polarisations (1.7 across c and 0.76 along c). Another strong transition lies only 0.12 eV higher, and isn't counted.", "Up to 11 eV, the mean ε₂, smoothed by 0.1 eV, has peaks of 11 at 4.3 eV, 9.9 at 5.4 eV and 4.8 at 10.0 eV.", "Spin–orbit coupling, which is left out, narrows the band gap by 0.09 eV, and may move the onsets by as much."]}, "run_times": {"this_property": ["HSE06 single point with band energies (10 atoms, 25 k-points, bands at 6 k-points): 15 s on 16 vCPUs (Intel Xeon).", "r²SCAN+rVV10 single point with independent-particle optics (10 atoms, 81 k-points, 89 bands, k·p interpolation between the k-points): 43 s on 4 vCPUs (Intel Xeon).", "r²SCAN+rVV10 single point with independent-particle optics (10 atoms, 81 k-points, 1 k-point for the optics, 26 empty bands): 38 s on 4 vCPUs (Intel Xeon).", "Together these used 9.4 vCPU-minutes."]}}